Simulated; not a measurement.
{"series": "HCl splitting across the bonds of amorphous MgSiO₃", "what_changes": "the bond", "about": "These values are gathered from the members' own records, and the series may have further members that aren't given here. A pair of members is compared in the methods that have both. The methods disagree on it if two put it in opposite orders, each by more than any stated margin, and it's otherwise too close to tell if one is within that margin. Signs are counted likewise. A percentage is null where the mean size is within the margin. Agreement between methods doesn't show that they're right.", "quantities": [{"quantity": "the lowest energy of reaction, in eV", "methods_and_checks": ["Plane-wave PAW DFT in VASP 6.6.1, at Γ, in periodic amorphous cells with no surface, which a learned potential quenched or annealed and DFT relaxed. The learned potential PET-MAD searched the bonds, and r²SCAN+rVV10 repeated a few. The other methods are single points at its structures. A molecule H–Y splits across a bond M–X, to give M–Y and X–H. It reacts, with no second one to help it, and energies have no zero-point term. A top is a path's highest saddle, and its barrier counts from the lowest minimum found before it, inside the film. A lowest value is among the few bonds that DFT repeated, and a typical one is a mean over about three near the potential's median. Energies over the free gas include the strain of making room in a cell of fixed volume, which a surface would spare, and which can outweigh the bonds' own energies in a dense film or for a large molecule. At a metal, Y usually ends among several cations, of which M is only one and needn't be the nearest, so a film's different bonds can give much the same products. In a silicate X may have no second Si, so that the reaction there cuts no bridge between two Si. These reactions missed our thin check against measurements: the lowest energies of reaction were about 1.1 eV (530%) too low, the measured ones lay between our lowest and typical ones, and one of three orders was wrong. In small molecules all four functionals put such tops about 0.2 eV (15%) under CCSD(T)'s, so their agreement doesn't bound the error. A typical value is also unsure by about 0.2 eV (11 to 27%), from the choice of bonds. In films with a metal, a harder search moved values by up to 0.4 eV (about half their size), and a large molecule's typical ones by far more."], "members": [{"member": "Mg–O", "note": "M and X stay bonded.", "r²SCAN+rVV10": -1.76, "r²SCAN": -1.41, "rev-vdW-DF2": -1.65, "PBE0-D3(BJ)": -1.73}, {"member": "Si–O", "r²SCAN+rVV10": 0.15, "r²SCAN": 0.48, "rev-vdW-DF2": 0.46, "PBE0-D3(BJ)": 0.1}], "agreement": {"margin": 0.1, "all methods": {"on_each_member's_sign": {"agree": 1, "disagree": 0, "too_close_to_tell": 1}, "on_each_pair's_order": {"agree": 1, "disagree": 0}}, "r²SCAN against r²SCAN+rVV10": {"on_each_member's_sign": {"agree": 2, "disagree": 0}, "on_each_pair's_order": {"agree": 1, "disagree": 0}, "mean_difference": 0.34, "mean_absolute_difference_as_percent_of_the_mean_size": 35.6, "mean_absolute_difference_in_changes_between_members_as_percent_of_their_mean_size": 1.0}, "rev-vdW-DF2 against r²SCAN+rVV10": {"on_each_member's_sign": {"agree": 2, "disagree": 0}, "on_each_pair's_order": {"agree": 1, "disagree": 0}, "mean_difference": 0.21, "mean_absolute_difference_as_percent_of_the_mean_size": 22.0, "mean_absolute_difference_in_changes_between_members_as_percent_of_their_mean_size": 10.5}, "PBE0-D3(BJ) against r²SCAN+rVV10": {"on_each_member's_sign": {"agree": 1, "disagree": 0, "too_close_to_tell": 1}, "on_each_pair's_order": {"agree": 1, "disagree": 0}, "mean_difference": -0.01, "mean_absolute_difference_as_percent_of_the_mean_size": 4.2, "mean_absolute_difference_in_changes_between_members_as_percent_of_their_mean_size": 4.2}}}, {"quantity": "a typical energy of reaction, in eV", "methods_and_checks": ["Plane-wave PAW DFT in VASP 6.6.1, at Γ, in periodic amorphous cells with no surface, which a learned potential quenched or annealed and DFT relaxed. The learned potential PET-MAD searched the bonds, and r²SCAN+rVV10 repeated a few. The other methods are single points at its structures. A molecule H–Y splits across a bond M–X, to give M–Y and X–H. It reacts, with no second one to help it, and energies have no zero-point term. A top is a path's highest saddle, and its barrier counts from the lowest minimum found before it, inside the film. A lowest value is among the few bonds that DFT repeated, and a typical one is a mean over about three near the potential's median. Energies over the free gas include the strain of making room in a cell of fixed volume, which a surface would spare, and which can outweigh the bonds' own energies in a dense film or for a large molecule. At a metal, Y usually ends among several cations, of which M is only one and needn't be the nearest, so a film's different bonds can give much the same products. In a silicate X may have no second Si, so that the reaction there cuts no bridge between two Si. These reactions missed our thin check against measurements: the lowest energies of reaction were about 1.1 eV (530%) too low, the measured ones lay between our lowest and typical ones, and one of three orders was wrong. In small molecules all four functionals put such tops about 0.2 eV (15%) under CCSD(T)'s, so their agreement doesn't bound the error. A typical value is also unsure by about 0.2 eV (11 to 27%), from the choice of bonds. In films with a metal, a harder search moved values by up to 0.4 eV (about half their size), and a large molecule's typical ones by far more."], "members": [{"member": "Mg–O", "note": "It's over 3 bonds. The potential found a path of this reaction's own at only 14 of 24 random bonds. A rearrangement of the film's own is taken out of it. A doubt at one of them: With the gas taken from the path's start, the film relaxes to a form 1.21 eV over its first, so energies over the bare film may be too high by as much.", "r²SCAN+rVV10": 0.31, "r²SCAN": 0.64, "rev-vdW-DF2": 0.62, "PBE0-D3(BJ)": 0.17}, {"member": "Si–O", "note": "It's over 3 bonds. The potential found a path of this reaction's own at only 7 of 24 random bonds.", "r²SCAN": 1.46, "rev-vdW-DF2": 1.3, "PBE0-D3(BJ)": 1.02}]}]}